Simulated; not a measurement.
{"formula": "Sr2MgIr3Sn4", "space_group": "P-4m2", "property": "orbital make-up of the electronic states", "method": {"name": "r²SCAN, with Löwdin's projections of the states", "program": "our DFT code", "known_error": "In our tests on 61 crystals, our DFT code and VASP agreed within 0.05 eV on a centre and 1 point on a share nine times in ten, but another choice of orbitals often changes a share by 10 to 60% of itself, and typically moves a centre by 0.1 eV, or by 0.3 for an early metal's d and 0.7 for a metal's p."}, "notes": ["Our DFT code projects the states on free atoms' orbitals, made orthogonal by Löwdin's method, and our own script averages over energy, so counts and shares are approximate.", "A shell's centre is the mean energy of the middle 80% of its filled states, over all its element's atoms, and its marks are the means around their 10% and 90% points. Its count includes its share of the bonds, so a formally empty shell has one too.", "Energies are from the Fermi level, and states are counted down to −12 eV, or −17 for Sn 5s and Sn 5p. A shell may have gaps between its marks, so its centre is a mean and needn't be a level. Weight in a distant band can pull a mark far out, and the centre too.", "Densities of states are of both spins, and are converged to about 5%, except beside narrow peaks and in dips. Those at the Fermi level are averaged over about 0.1 eV, so beside a steep edge they take in its tail.", "The rest of the states lies in shells that aren't named, such as most elements' outer s, or in no orbital, as between the atoms. Most metals' empty p shells aren't projected on, so their neighbours' counts and shares take in part of that weight.", "The empty d shell of Sr is projected on for the shares, and not for the counts.", "The d shell of Sr is wide enough to take in part of the neighbours' states, so its weight at the Fermi level can be too high.", "These states are calculated without spin–orbit coupling, which would split Ir 5d and Sn 5p."], "structure": {"cell": {"a": 4.522, "c": 11.32}, "sites": [["Sr", "2g", 0, 0.5, 0.257], ["Mg", "1a", 0, 0, 0], ["Ir", "1b", 0.5, 0.5, 0], ["Ir", "2g", 0, 0.5, 0.6258], ["Sn", "1c", 0.5, 0.5, 0.5], ["Sn", "1d", 0, 0, 0.5], ["Sn", "2g", 0, 0.5, 0.8591]], "relaxed_in": "r²SCAN", "starting_structure": "a calculated one from the Alexandria database"}, "values": {"filled_shells": {"Ir 5d": {"electrons_per_atom": 8.3, "centre_eV": -2.35, "lower_mark_eV": -4.1, "upper_mark_eV": -0.9}, "Sn 5s": {"electrons_per_atom": 1.5, "centre_eV": -7.82, "lower_mark_eV": -9.6, "upper_mark_eV": -3.3}, "Sn 5p": {"electrons_per_atom": 3.1, "centre_eV": -3.04, "lower_mark_eV": -5.7, "upper_mark_eV": -0.5}}, "states_at_the_fermi_level_per_eV_per_atom": 0.62, "mean_states_per_eV_per_atom_in_ranges_from_the_fermi_level": {"−1.5 to 0 eV": 0.59, "−0.3 to 0 eV": 0.58, "0 to 0.3 eV": 0.58, "0 to 1.5 eV": 0.42}, "shares_at_the_fermi_level_percent": {"Ir 5d": 38, "Sn 5p": 34, "Sr 4d": 18, "Sn 5s": 2, "the rest": 8}, "states_at_the_fermi_level_per_eV_per_atom_of_its_element": {"Sr 4d": 0.55, "Ir 5d": 0.78, "Sn 5s": 0.035, "Sn 5p": 0.53}}, "ground_state": {"method": "r²SCAN", "program": "our DFT code", "energy_above_hull_meV_per_atom": 89, "magnetic_order": "none"}, "notes_on_the_results": {"notes": ["Within 1.5 eV of the Fermi level the density of states, per eV and atom and averaged over about 0.1 eV, is highest (0.84) at the lower end of that range. Within 1.5 eV of the Fermi level it is lowest (0.27) at the upper end of that range."]}, "run_times": {"this_property": ["Our DFT code, r²SCAN single point with density of states, 2 runs (10 atoms, 256 k-points, 1,350-point k-mesh for the density of states): 23 to 43 s each on 16 vCPUs.", "Of these, the runs added for the analysis of the shells (methods run: r²SCAN) used 6.1 vCPU-minutes.", "Of these, the runs added for the analysis of the Fermi level (methods run: r²SCAN) used 11 vCPU-minutes.", "A calculation may also rest on runs that weren't added for it."]}}